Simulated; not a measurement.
{"material": "Ca₅Sb₃ on ZnO(0001)", "family": "contacts to zinc oxide and gallium oxide", "design": {"semiconductor": "ZnO", "face": "(0001)", "contact": "Ca5Sb3"}, "name": "Ca₅Sb₃ on ZnO(0001)", "semiconductor": "ZnO", "semiconductor_face": "(0001)", "contact": "Ca5Sb3", "contact_structure": "relaxed from COD 4002403", "contact_space_group": "P6_3/mcm", "spin": "none, so any magnetic order is left out", "terminating_element": null, "segregated_element": null, "method": "Periodic cells of alternating semiconductor and contact, each with two interfaces and its own orientation of the contact, which takes the strain. The learned potential PET-MAD chose each cell's endings and arrangement. Our DFT code then relaxed all but the semiconductor's middle in r²SCAN (PAW, 480 eV). A barrier joins r²SCAN's Fermi level to the bulk's HSE06 band edges through the electrostatic potential in that middle, with spin–orbit coupling in the valence edge. It is the named face's, and the interface energy is the mean of that face's and the opposite one's. The interface energy is against the bulk semiconductor and the strained contact, whose strain energy is the learned potential's, at the chemical potentials given, which are in the middle of any range that is left free, and against the pure element for any added atoms. That with no reservoir has each cell at the potentials that favour it least, of those that the two crystals allow. A relaxation has settled once its forces are under 0.12 eV/Å and the next step promises under 0.03 eV, or once they are under 0.35 eV/Å and two steps have gained under 0.03 eV.", "check_against_measurements": {"summary": "This method failed its comparison with measurements on such contacts. Against published electron barriers of 28 contacts on ZnO and β-Ga₂O₃, it was 0.57 eV off (root mean square), and 0.28 eV too low on average. The difference between two contacts was 0.75 eV off, which is worse than the 0.25 eV of predicting none, as it makes barriers vary with the metal far more than measured ones do. Compounds and interface energies are unchecked. That comparison came before the search was made to favour stoichiometric faces, and a rerun of most of its cases was still worse than predicting none. The calculated gaps of ZnO and β-Ga₂O₃ are only 2.50 and 4.19 eV, against a measured 3.35 (as quoted in Allen's thesis, University of Canterbury, 2008) and 4.88 (as quoted by Mock et al., Physical Review B 96, 245205, 2017), so hole barriers are probably too low. So these values are this method's, and aren't known to be a real contact's.", "properties": {}}, "notes": ["on this polar face the barrier is rough, as the potential's slope in the semiconductor's middle is followed in a straight line to the face", "every interface is clean and at 0 K; the search lets the outer 3 to 4 Å of each crystal mix, which for a reactive metal can take up most or all of the contact, as that may be only 11 Å thick", "the search is short and can miss the lowest arrangement, and the barriers have no image lowering or band bending", "the k-mesh is shifted to leave out the zone's centre, so states at a band's very edge aren't sampled; a negative barrier means that the Fermi level lies in the band, and its size is rough", "VASP supplied the band edges' small steps from the k-mesh to the true extrema, and the spin–orbit shift", "in choosing the cells, any more or less O than a stoichiometric face has was priced at whichever end of the semiconductor's range of chemical potentials favours it least", "the search could add or remove outer atoms, so the element that meets the contact needn't be the one that usually ends this face"], "caution": "Some of these results are doubtful; see the notes after them.", "electron_barrier_eV": 0.08, "hole_barrier_eV": 2.42, "hse06_band_gap_eV": 2.5, "interface_energy_J_per_m2": -1.84, "interface_energy_with_no_reservoir_J_per_m2": -0.31, "values_are": "means over the cells", "cells_without_a_result": 0, "barrier_standard_error_eV": 0.27, "barrier_standard_error_is": "from the 0.27 eV by which such a contact's cells usually scatter", "chemical_potentials_against_the_elements_eV": {"Zn": -1.64, "O": -1.64, "Ca": -0.94, "Sb": -1.56}, "cells": [{"contact_face": "(0001)", "contact_strains_percent": [-5.4, -5.4], "area_angstrom2": 63.6, "formula": "Ca21O63Sb9Zn59", "electron_barrier_eV": 0.08, "hole_barrier_eV": 2.42, "interface_energy_J_per_m2": -1.84, "rough_electron_barrier_at_the_opposite_face_eV": -0.7, "depth_of_the_deepest_atom_whose_bonding_differs_from_the_bulks_angstrom": 5.1, "k_mesh": [4, 4, 1], "largest_force_eV_per_angstrom": 0.097, "relaxation_settled": true, "thickest_mixed_layer_angstrom": 2.6, "contact_atoms": 30, "contact_atoms_over_3.6_angstrom_from_the_semiconductors": 17, "structure_from_the_learned_potential": {"lattice_angstrom": [[-1.619, 8.415, 0.0], [-6.478, -5.61, 0.0], [2.101, -1.853, 36.952]], "species": ["Sb", "Sb", "Sb", "Ca", "Ca", "Ca", "Ca", "O", "O", "O", "O", "O", "O", "O", "Zn", "Ca", "Zn", "Zn", "Zn", "Zn", "Zn", "O", "O", "O", "O", "O", "O", "O", "Zn", "Zn", "Zn", "Zn", "Zn", "Zn", "Zn", "O", "O", "O", "O", "O", "O", "O", "Zn", "Zn", "Zn", "Zn", "Zn", "Zn", "Zn", "O", "O", "O", "O", "O", "O", "O", "Zn", "Zn", "Zn", "Zn", "Zn", "Zn", "Zn", "O", "O", "O", "O", "O", "O", "O", "Zn", "Zn", "Zn", "Zn", "Zn", "Zn", "Zn", "O", "O", "O", "O", "O", "O", "O", "Zn", "Zn", "Zn", "Zn", "Zn", "Zn", "Zn", "O", "O", "O", "O", "O", "O", "O", "Zn", "Zn", "Zn", "Zn", "Zn", "Zn", "Zn", "Zn", "Zn", "Zn", "Zn", "Zn", "O", "O", "O", "O", "O", "Zn", "O", "O", "Zn", "Zn", "Zn", "O", "Ca", "O", "Zn", "O", "Ca", "O", "O", "O", "Zn", "Ca", "O", "Ca", "Ca", "Ca", "Sb", "Sb", "Sb", "Ca", "Ca", "Ca", "Ca", "Sb", "Sb", "Sb", "Ca", "Ca", "Ca", "Ca", "Ca", "Ca"], "cartesian_positions_angstrom": [[-5.11, -3.885, -14.626], [-3.951, 0.956, -14.462], [-2.36, 6.076, -14.438], [-1.198, 0.872, -12.722], [-3.489, -1.864, -12.542], [-6.377, 1.748, -12.608], [-3.274, 3.592, -12.448], [-3.049, -0.143, -11.03], [-7.828, 2.9, -11.104], [-1.605, 2.658, -11.138], [-4.806, 2.694, -10.95], [-6.48, 0.157, -10.832], [-4.732, -2.67, -10.825], [-3.306, 5.268, -11.02], [-6.317, -3.664, -10.272], [-1.299, -1.174, -10.072], [-3.199, 1.652, -10.204], [-1.486, 4.556, -10.297], [-4.861, -0.796, -10.162], [-4.915, 4.561, -10.094], [-6.347, 1.957, -9.931], [-6.468, -3.731, -8.307], [-3.232, 1.841, -8.268], [-1.629, 4.676, -8.325], [-4.863, -0.893, -8.21], [-4.857, 4.649, -8.166], [-6.496, 1.899, -8.06], [-1.6, -0.946, -7.949], [-1.613, 2.804, -7.592], [-4.862, -2.78, -7.553], [-3.226, 5.553, -7.459], [-3.248, -0.006, -7.471], [-6.512, -0.031, -7.515], [-4.799, 2.788, -7.47], [-0.012, 0.087, -7.424], [-4.864, -2.794, -5.594], [-6.491, -0.009, -5.568], [-3.249, 0.01, -5.524], [-4.844, 2.801, -5.536], [0.009, 0.026, -5.493], [-1.615, 2.807, -5.63], [-3.238, 5.584, -5.521], [-6.479, -3.707, -4.886], [-1.616, 4.654, -4.885], [-4.866, -0.934, -4.892], [-6.471, 1.859, -4.891], [-1.621, -0.942, -4.897], [-3.215, 1.878, -4.886], [-4.882, 4.676, -4.889], [-6.478, -3.74, -2.929], [-1.619, 4.675, -2.929], [-4.858, -0.935, -2.929], [-6.478, 1.87, -2.929], [-1.619, -0.935, -2.929], [-3.239, 1.87, -2.929], [-4.858, 4.675, -2.929], [-4.858, -2.805, -2.296], [-6.478, 0.0, -2.296], [-3.239, 0.0, -2.296], [-4.858, 2.805, -2.296], [0.0, 0.0, -2.296], [-1.619, 2.805, -2.296], [-3.239, 5.61, -2.296], [-4.858, -2.805, -0.316], [-6.478, 0.0, -0.316], [-3.239, 0.0, -0.316], [-4.858, 2.805, -0.316], [0.0, 0.0, -0.316], [-1.619, 2.805, -0.316], [-3.239, 5.61, -0.316], [-6.478, -3.74, 0.316], [-1.619, 4.675, 0.316], [-4.858, -0.935, 0.316], [-6.478, 1.87, 0.316], [-1.619, -0.935, 0.316], [-3.239, 1.87, 0.316], [-4.858, 4.675, 0.316], [-6.478, -3.74, 2.296], [-1.619, 4.675, 2.296], [-4.858, -0.935, 2.296], [-6.478, 1.87, 2.296], [-1.619, -0.935, 2.296], [-3.239, 1.87, 2.296], [-4.858, 4.675, 2.296], [-4.858, -2.805, 2.929], [-6.478, 0.0, 2.929], [-3.239, 0.0, 2.929], [-4.858, 2.805, 2.929], [0.0, 0.0, 2.929], [-1.619, 2.805, 2.929], [-3.239, 5.61, 2.929], [-4.853, -2.806, 4.956], [-6.48, -0.003, 4.9], [-3.219, 0.021, 4.939], [-4.852, 2.804, 4.972], [-0.019, -0.019, 4.919], [-1.633, 2.772, 4.924], [-3.254, 5.63, 4.936], [-6.486, -3.778, 5.532], [-1.625, 4.678, 5.448], [-4.848, -0.884, 5.476], [-6.493, 1.847, 5.496], [-1.638, -0.935, 5.588], [-3.254, 1.857, 5.598], [-4.83, 4.671, 5.525], [-6.469, -0.034, 8.255], [-1.264, 2.622, 7.622], [0.006, 0.317, 7.811], [-5.122, -2.859, 7.54], [-3.132, 5.579, 8.099], [-6.601, 1.858, 7.495], [-4.856, -0.928, 7.485], [-4.937, 4.763, 7.652], [-1.638, 4.533, 7.417], [-3.201, 1.908, 7.699], [-5.006, 2.8, 8.032], [-1.59, -0.92, 7.629], [-7.154, -4.344, 9.439], [-3.279, -0.088, 8.305], [-0.946, 5.032, 10.271], [-4.971, 4.964, 10.197], [-5.152, 3.031, 10.035], [-2.933, 2.296, 10.083], [-3.104, 5.461, 10.196], [-6.316, -3.328, 10.822], [-3.235, 0.118, 10.293], [-2.761, 7.748, 10.659], [-4.62, -2.54, 11.282], [-1.442, 3.269, 11.472], [-7.362, 0.855, 11.824], [-6.222, 2.523, 11.55], [-4.873, -0.332, 11.67], [-6.157, -4.801, 12.384], [-2.547, 4.874, 12.516], [-1.521, 1.728, 13.319], [-4.629, -3.281, 13.418], [-4.488, 2.592, 13.699], [-2.328, -1.228, 14.389], [-6.774, -1.452, 14.727], [-7.409, 1.66, 13.955], [-4.585, 0.373, 16.037], [-3.192, 4.528, 16.187], [-6.481, -2.298, 17.628], [-7.057, 0.78, 18.104], [-3.588, -2.418, 18.657], [-2.768, 2.089, 18.215], [-5.482, 3.088, 19.216], [-1.461, -0.527, 17.402], [-2.433, 5.426, 20.385], [-4.752, 0.027, 20.307], [-1.817, 1.87, 21.11], [-4.168, -2.952, 21.886]]}, "structure_relaxed_in_r2scan": {"lattice_angstrom": [[-1.619, 8.415, 0.0], [-6.478, -5.61, 0.0], [2.084, -1.903, 37.084]], "species": ["Sb", "Sb", "Sb", "Ca", "Ca", "Ca", "Ca", "O", "O", "O", "O", "O", "O", "O", "Zn", "Ca", "Zn", "Zn", "Zn", "Zn", "Zn", "O", "O", "O", "O", "O", "O", "O", "Zn", "Zn", "Zn", "Zn", "Zn", "Zn", "Zn", "O", "O", "O", "O", "O", "O", "O", "Zn", "Zn", "Zn", "Zn", "Zn", "Zn", "Zn", "O", "O", "O", "O", "O", "O", "O", "Zn", "Zn", "Zn", "Zn", "Zn", "Zn", "Zn", "O", "O", "O", "O", "O", "O", "O", "Zn", "Zn", "Zn", "Zn", "Zn", "Zn", "Zn", "O", "O", "O", "O", "O", "O", "O", "Zn", "Zn", "Zn", "Zn", "Zn", "Zn", "Zn", "O", "O", "O", "O", "O", "O", "O", "Zn", "Zn", "Zn", "Zn", "Zn", "Zn", "Zn", "Zn", "Zn", "Zn", "Zn", "Zn", "O", "O", "O", "O", "O", "Zn", "O", "O", "Zn", "Zn", "Zn", "O", "Ca", "O", "Zn", "O", "Ca", "O", "O", "O", "Zn", "Ca", "O", "Ca", "Ca", "Ca", "Sb", "Sb", "Sb", "Ca", "Ca", "Ca", "Ca", "Sb", "Sb", "Sb", "Ca", "Ca", "Ca", "Ca", "Ca", "Ca"], "cartesian_positions_angstrom": [[-5.065, -3.877, -14.684], [-3.941, 0.96, -14.485], [-2.346, 6.062, -14.506], [-1.162, 0.911, -12.737], [-3.482, -1.853, -12.552], [-6.385, 1.727, -12.608], [-3.286, 3.594, -12.462], [-3.067, -0.137, -11.047], [-7.835, 2.904, -11.13], [-1.612, 2.659, -11.17], [-4.813, 2.704, -10.974], [-6.49, 0.167, -10.845], [-4.732, -2.666, -10.85], [-3.321, 5.289, -11.058], [-6.312, -3.659, -10.282], [-1.316, -1.156, -10.091], [-3.208, 1.66, -10.223], [-1.495, 4.558, -10.32], [-4.871, -0.798, -10.17], [-4.911, 4.572, -10.105], [-6.347, 1.968, -9.94], [-6.472, -3.739, -8.32], [-3.234, 1.836, -8.284], [-1.633, 4.676, -8.345], [-4.86, -0.899, -8.218], [-4.856, 4.649, -8.176], [-6.498, 1.899, -8.07], [-1.599, -0.952, -7.956], [-1.616, 2.805, -7.608], [-4.867, -2.786, -7.562], [-3.223, 5.55, -7.459], [-3.247, -0.005, -7.475], [-6.514, -0.034, -7.529], [-4.799, 2.787, -7.477], [-0.012, 0.083, -7.42], [-4.865, -2.795, -5.595], [-6.495, -0.009, -5.572], [-3.253, 0.01, -5.522], [-4.847, 2.8, -5.536], [0.007, 0.026, -5.486], [-1.618, 2.806, -5.635], [-3.241, 5.585, -5.517], [-6.483, -3.704, -4.893], [-1.618, 4.652, -4.893], [-4.871, -0.934, -4.899], [-6.472, 1.858, -4.897], [-1.625, -0.941, -4.903], [-3.216, 1.88, -4.892], [-4.884, 4.676, -4.895], [-6.478, -3.74, -2.929], [-1.619, 4.675, -2.929], [-4.858, -0.935, -2.929], [-6.478, 1.87, -2.929], [-1.619, -0.935, -2.929], [-3.239, 1.87, -2.929], [-4.858, 4.675, -2.929], [-4.858, -2.805, -2.296], [-6.478, 0.0, -2.296], [-3.239, 0.0, -2.296], [-4.858, 2.805, -2.296], [0.0, 0.0, -2.296], [-1.619, 2.805, -2.296], [-3.239, 5.61, -2.296], [-4.858, -2.805, -0.316], [-6.478, 0.0, -0.316], [-3.239, 0.0, -0.316], [-4.858, 2.805, -0.316], [0.0, 0.0, -0.316], [-1.619, 2.805, -0.316], [-3.239, 5.61, -0.316], [-6.478, -3.74, 0.316], [-1.619, 4.675, 0.316], [-4.858, -0.935, 0.316], [-6.478, 1.87, 0.316], [-1.619, -0.935, 0.316], [-3.239, 1.87, 0.316], [-4.858, 4.675, 0.316], [-6.478, -3.74, 2.296], [-1.619, 4.675, 2.296], [-4.858, -0.935, 2.296], [-6.478, 1.87, 2.296], [-1.619, -0.935, 2.296], [-3.239, 1.87, 2.296], [-4.858, 4.675, 2.296], [-4.858, -2.805, 2.929], [-6.478, 0.0, 2.929], [-3.239, 0.0, 2.929], [-4.858, 2.805, 2.929], [0.0, 0.0, 2.929], [-1.619, 2.805, 2.929], [-3.239, 5.61, 2.929], [-4.885, -2.82, 4.9], [-6.481, -0.002, 4.893], [-3.221, 0.017, 4.927], [-4.856, 2.784, 4.929], [-0.023, -0.018, 4.895], [-1.652, 2.775, 4.896], [-3.24, 5.647, 4.904], [-6.464, -3.773, 5.62], [-1.631, 4.668, 5.465], [-4.851, -0.932, 5.492], [-6.5, 1.857, 5.513], [-1.637, -0.928, 5.622], [-3.26, 1.858, 5.629], [-4.853, 4.68, 5.485], [-6.479, 0.013, 8.209], [-1.228, 2.594, 7.584], [-0.05, 0.392, 7.815], [-4.793, -2.653, 8.166], [-3.122, 5.534, 8.14], [-6.627, 1.935, 7.502], [-4.832, -0.801, 7.443], [-4.801, 4.727, 7.444], [-1.588, 4.514, 7.438], [-3.23, 1.936, 7.708], [-5.047, 2.881, 8.099], [-1.601, -0.941, 7.662], [-7.214, -4.345, 9.502], [-3.272, -0.039, 8.345], [-0.939, 5.102, 10.29], [-5.15, 5.094, 10.209], [-5.1, 3.076, 10.105], [-2.902, 2.333, 10.04], [-3.173, 5.471, 10.211], [-6.125, -2.918, 10.325], [-3.226, 0.15, 10.351], [-2.746, 7.746, 10.594], [-4.605, -2.515, 11.64], [-1.362, 3.356, 11.381], [-7.339, 0.826, 11.813], [-6.222, 2.577, 11.56], [-4.794, -0.329, 11.818], [-6.067, -4.944, 12.597], [-2.618, 4.883, 12.438], [-1.412, 1.766, 13.106], [-4.643, -3.365, 13.589], [-4.408, 2.53, 13.761], [-2.306, -1.253, 14.51], [-6.809, -1.479, 14.806], [-7.404, 1.635, 13.929], [-4.575, 0.361, 16.013], [-3.188, 4.428, 16.111], [-6.493, -2.289, 17.693], [-7.044, 0.757, 18.222], [-3.607, -2.456, 18.776], [-2.739, 2.047, 18.326], [-5.444, 3.049, 19.274], [-1.466, -0.581, 17.43], [-2.45, 5.385, 20.455], [-4.766, -0.011, 20.392], [-1.797, 1.804, 21.196], [-4.157, -2.994, 21.978]]}}], "notes_on_the_results": {"notes": ["in cell 1 one or more of the contact's atoms have at least four O neighbours, as in their oxide, which the mixed layer's thickness can miss; the barrier is that of this reacted interface", "at electron barriers under 0.37 eV the Fermi level is inside r²SCAN's own conduction band, whose electrons may hold the barrier up", "in its cell the two crystals have mixed, so the interface isn't abrupt: the barrier there is that of the mixed layer found, and not of the contact's own crystal and face, and the interface energy includes the heat of that reaction, as far as this thin cell and short search let it go", "the search could add or remove atoms at the chemical potentials given, as if from a reservoir, and the interface energy includes what that gained; had the two crystals been their only source, with pure elements left over, the same cells would give −0.31 J/m², or less if those elements reacted in turn"]}, "run_times": ["structure search with the learned potential PET-MAD (152 atoms): 800 s on 16 vCPUs (AMD EPYC).", "r²SCAN relaxation in our DFT code (152 atoms): 396 s on 16 vCPUs (AMD EPYC).", "r²SCAN single point in our DFT code (152 atoms): 683 s on 16 vCPUs (AMD EPYC)."]}